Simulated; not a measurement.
{"formula": "SrWO4", "space_group": "P4/nbm", "property": "Seebeck coefficient against doping and temperature", "of": {"carriers": "holes"}, "method": {"name": "Boltzmann equation at a constant relaxation time, on HSE06's bands with spin–orbit coupling, as our own script fitted them to its levels and r²SCAN's", "program": "The DFT code and BoltzTraP2 26.3.1", "known_error": "In our only tests with gaps over 1 eV in r²SCAN, on three oxides and TiCoSb, whose gaps reach 2.2 eV, it fell short of all 14 measured coefficients, typically by a third."}, "notes": ["BoltzTraP2 interpolated the bands from 132 k-points that symmetry leaves distinct, and misses further points near the edges by about 1 meV.", "Each mass is that of one parabolic band with as many holes and the same conductivity or Seebeck coefficient.", "The values without an axis are for grains of all orientations side by side.", "While one sign of carrier conducts, the coefficient depends on how the relaxation time changes with energy, and not on its length. The second set of values has scattering in proportion to the density of states, which in doped crystals missed measurements by more, nearly always falling short, and sometimes had the wrong sign.", "Doping only moves the Fermi level in the static crystal's bands, which is crude at 10²¹ per cm³. Phonon drag and polarons are left out, and whether the crystal can be so doped or so heated isn't calculated.", "The remaining notes are on the crystal's structure and ground state.", "In a wide-gap oxide of Ti, V, Nb, Ta, Mo or W, the gap in r²SCAN is typically 0 to 15% below the measured edge of absorption, by our tests."], "caution": "Some of these results are doubtful; see the notes after them.", "values": {"net_doping_per_cm3": [1e+18, 1e+19, 1e+20, 1e+21], "seebeck_coefficient_microvolt_per_K": {"300 K": [796, 597, 400, 208], "600 K": [853, 655, 456, 258], "900 K": [874, 676, 477, 277]}, "seebeck_coefficient_with_scattering_by_density_of_states_microvolt_per_K": {"300 K": [717, 519, 328, 171], "600 K": [838, 640, 442, 252], "900 K": [878, 680, 482, 285]}, "seebeck_coefficient_by_axis_microvolt_per_K": {"a": {"300 K": [798, 599, 402, 211], "600 K": [856, 657, 459, 260], "900 K": [875, 677, 478, 278]}, "c": {"300 K": [779, 581, 383, 186], "600 K": [829, 630, 432, 233], "900 K": [862, 664, 466, 267]}}, "conductivity_over_relaxation_time_1e18_per_ohm_m_s": {"300 K": [0.0074, 0.074, 0.74, 7.4], "600 K": [0.007, 0.07, 0.7, 6.9], "900 K": [0.0064, 0.064, 0.64, 6.3]}, "conductivity_over_relaxation_time_by_axis_1e18_per_ohm_m_s": {"a": {"300 K": [0.01, 0.1, 1.0, 10], "600 K": [0.0096, 0.096, 0.96, 9.5], "900 K": [0.0089, 0.089, 0.89, 8.8]}, "c": {"300 K": [0.0023, 0.023, 0.23, 2.3], "600 K": [0.0018, 0.018, 0.18, 1.7], "900 K": [0.0015, 0.015, 0.15, 1.5]}}, "fermi_level_below_the_valence_band_top_eV": {"300 K": [-0.16, -0.1, -0.04, 0.03], "600 K": [-0.39, -0.27, -0.15, -0.02], "900 K": [-0.63, -0.45, -0.27, -0.08]}, "conductivity_mass_in_electron_masses": {"300 K": [3.8, 3.8, 3.8, 3.8], "600 K": [4.0, 4.0, 4.0, 4.1], "900 K": [4.4, 4.4, 4.4, 4.5]}, "seebeck_mass_in_electron_masses": {"300 K": [10, 10, 10, 10], "600 K": [8.1, 8.1, 8.1, 7.8], "900 K": [6.3, 6.3, 6.3, 6.1]}, "highest_power_factor_over_relaxation_time_1e10_W_per_m_K2_s": {"300 K": 32, "600 K": 46, "900 K": 49}, "doping_at_that_power_factor_per_cm3": {"300 K": 1e+21, "600 K": 1e+21, "900 K": 1e+21}, "seebeck_coefficient_at_that_power_factor_microvolt_per_K": {"300 K": 208, "600 K": 258, "900 K": 277}, "gap_of_these_bands_eV": 5.33}, "structure": {"origin_choice": 2, "cell": {"a": 5.864, "c": 5.079}, "sites": [["Sr", "2a", 0.25, 0.25, 0], ["W", "2d", 0.75, 0.25, 0.5], ["O", "8m", 0.0825, 0.9175, 0.2777]], "relaxed_in": "r²SCAN", "starting_structure": "a guess, made by putting other elements into another crystal's structure, and relaxing or resizing it with learned potentials"}, "ground_state": {"method": "r²SCAN", "program": "dft", "energy_above_hull_meV_per_atom": 46, "magnetic_order": "none"}, "notes_on_the_results": {"notes": ["The bands are r²SCAN's, corrected by a fit to HSE06's own levels at 39 k-points. Near the edges the fit misses a point that is left out of it by about 3 meV, on average.", "The bands have a gap of 5.33 eV, against a gap of 4.26 eV in r²SCAN with spin–orbit coupling.", "Within 0.3 eV of their top, the valence bands have maxima at Γ (one valley), at Γ (one valley, 0.03 eV lower) and at M (one valley, 0.06 eV lower). Valleys with a barrier of under 15 meV between them count as one.", "The highest power factor is sought among the dopings of 10¹⁷ to 10²¹ per cm³ that give the coefficient the carriers' own sign, and leave the Fermi level within 0.5 eV of the gap. At 300, 600 and 900 K it is still rising at one of those limits.", "The remaining notes are on the crystal's structure and ground state.", "The crystal's relaxation began in space group P2/c with 12 atoms in the primitive cell, and ended within 0.03 Å of the higher symmetry of space group P4/nbm.", "The crystal lies 46 meV per atom above another structure of this formula, one from the Materials Project in space group I4_1/a."]}, "run_times": {"this_property": ["r²SCAN+SOC single point with band energies, 2 runs (12 atoms, 48 k-points): 10 s (bands at 36 k-points) and 26 s (bands at 120 k-points) on 16 vCPUs (Intel Xeon).", "r²SCAN+SOC single point with band energies (12 atoms, 48 k-points, bands at 9 k-points): 18 s on 4 vCPUs (Intel Xeon).", "Gaussian-process model of a hybrid's correction to the bands, 3 runs: 2 s each on 4 vCPUs (AMD EPYC), summing to 6 s.", "HSE06+SOC single point with band energies, 2 runs (12 atoms, 36 k-points, light settings): 53 s (bands at 12 k-points) and 3.8 min (bands at 18 k-points) on 16 vCPUs (Intel Xeon).", "BoltzTraP2, band interpolation and Boltzmann transport (12 atoms, 10 bands, 132 irreducible k-points): 8 s on 4 vCPUs (AMD EPYC).", "BoltzTraP2, band interpolation and search for valleys (12 atoms, 10 bands, 132 irreducible k-points): 3 s on 4 vCPUs (AMD EPYC).", "Together these used 87 vCPU-minutes."]}}